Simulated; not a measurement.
{"material": "amorphous Ti₃₁Hf₃₀Ta₂₆Nb₁₃ oxide", "family": "amorphous high-κ oxides", "design": {"base": "Hf", "second": "Nb", "second_percent": 13, "third": "Ta", "third_percent": 26, "fourth": "Ti", "fourth_percent": 31, "nitrogen": 0}, "nominal_atomic_percent": {"Hf": 9.39, "Nb": 4.07, "O": 68.7, "Ta": 8.14, "Ti": 9.7}, "method": "One cell of this glass, which learned potentials quenched from the melt and DFT then relaxed. One cell's values scatter about the glass's. Springs kept the hot anions from pairing. So fast a quench leaves more disorder than a real glass has, and the composition may really crystallise or unmix. VASP then calculated the cells in r²SCAN+rVV10 at one k-point, without spin. A cell counts as relaxed if no force is over 0.15 eV/Å. A learned potential proposes how the ions follow a strain or a field, and directions in which it slides are pinned. That can leave one cell's modulus a fifth too high. The moduli are Voigt's averages, an upper bound. Neighbours are counted within 1.32 times the cation's usual distance to its three nearest anions, and their means are over the cations. The mean bond length averages each kind of bond's median. The formation energy is from the elements' crystals and molecules, whose runs had their own cutoff and k-meshes, with no correction. The electrons' responses are plain r²SCAN's. The spectrum is of independent electrons on a finer mesh, with the empty bands raised by HSE06's shift. Tauc's line is fitted where α is 30,000 to 200,000 per cm, and no gap is given where it ends well below the cells' lowest transitions. The index is at 633 nm, from ε∞ in a finite field, with that spectrum's dispersion.", "check_against_measurements": {"summary": "Against measurements on dense films and bulk glasses of oxides and oxynitrides, this method's mean error, and its root-mean-square error in a change, were: density 1% low and 5% (45 cases); Young's modulus 18% low and 21% (29 cases); index 1% high and 3% (34 cases); dielectric constant κ 3% low and 37% (76 cases); Tauc gap 13% low and 23% (31 cases, and 1 with no value). Over amorphous materials of all sorts, they were 1% high and 2% for 50 bond lengths, and 1% high and 13% for 53 coordination numbers. No formation energy or thermal conductivity was compared.", "properties": {"density": {"bar": "met", "least_change_taken_as_resolved": "12%"}, "Young's modulus": {"bar": "missed, with an error in a change of 21% (23% among films), against a bar of 11% and 64% for predicting no change", "least_change_taken_as_resolved": "26%"}, "refractive index": {"bar": "missed, with an error in a change of 4.1% among films, against a bar of 3.5% and 19% for predicting no change", "least_change_taken_as_resolved": "7%"}, "dielectric constant κ": {"bar": "missed, with an error in a change of 37% (45% among films), against a bar of 15% and 90% for predicting no change", "least_change_taken_as_resolved": "57%"}, "Tauc gap": {"bar": "missed, with an error in a change of 23%, against a bar of 9% and 39% for predicting no change", "least_change_taken_as_resolved": "26%"}, "mean bond length": {"bar": "missed, with an error in a change of 2.7% among films, against a bar of 2% and 22% for predicting no change", "least_change_taken_as_resolved": "4%"}, "mean coordination number": {"bar": "missed, with an error in a change of 13% (15% among films), against a bar of 10% and 69% for predicting no change", "least_change_taken_as_resolved": "17%"}}}, "atoms_in_the_cell": {"Hf": 9, "Nb": 4, "O": 68, "Ta": 8, "Ti": 10}, "density_g_per_cm3": 6.661, "youngs_modulus_gpa": 120.487, "mean_coordination": 5.935, "mean_bond_length_angstrom": 2.006, "formation_energy_ev_per_atom": -3.291, "static_dielectric_constant": 19.218, "refractive_index": 2.194, "tauc_gap_ev": 4.296, "bulk_modulus_gpa": 97.114, "shear_modulus_gpa": 46.584, "electronic_dielectric_constant": 4.603, "hse06_gap_between_levels_at_gamma_ev": 4.138, "failures": [], "structure_from_the_learned_potential": {"cubic_cell_side_angstrom": 10.768, "positions_angstrom": {"Hf": [[9.027, 3.312, 2.631], [9.581, 10.243, 9.037], [4.932, 10.062, 5.41], [8.125, 5.947, 8.496], [9.712, 4.931, 5.694], [2.543, 5.404, 8.74], [5.772, 5.955, 5.947], [1.081, 3.536, 0.53], [0.503, 7.27, 10.58]], "Nb": [[8.073, 7.953, 0.473], [2.468, 9.212, 8.874], [2.704, 7.877, 5.416], [4.235, 4.185, 0.804]], "O": [[4.434, 3.22, 2.482], [0.994, 5.317, 10.148], [9.551, 0.754, 10.745], [6.82, 6.977, 9.943], [3.086, 9.862, 4.791], [6.096, 1.115, 2.335], [2.75, 2.967, 4.904], [0.454, 1.671, 6.084], [9.822, 3.867, 0.75], [9.289, 6.792, 10.027], [8.817, 0.157, 5.392], [5.174, 1.212, 4.975], [1.877, 7.314, 8.973], [6.762, 7.317, 7.39], [7.354, 2.273, 6.601], [5.989, 9.525, 3.849], [2.028, 8.084, 3.523], [2.825, 3.622, 9.929], [9.651, 2.866, 4.645], [0.753, 9.878, 8.713], [0.097, 2.775, 9.588], [7.798, 2.709, 1.012], [0.945, 10.335, 1.801], [8.661, 7.806, 4.768], [9.288, 9.113, 7.344], [3.906, 5.447, 7.082], [0.775, 6.738, 1.669], [2.138, 1.587, 8.184], [9.778, 3.496, 7.071], [7.973, 9.683, 1.69], [4.594, 7.769, 5.63], [5.956, 10.662, 0.147], [9.326, 1.278, 2.595], [9.246, 5.151, 3.562], [6.092, 8.236, 1.155], [4.143, 5.631, 9.977], [1.575, 0.887, 3.792], [4.583, 8.277, 9.442], [6.14, 6.449, 3.974], [1.786, 6.556, 6.331], [4.93, 4.193, 5.183], [6.421, 4.807, 7.708], [4.835, 2.337, 8.21], [2.544, 4.72, 1.567], [1.955, 8.899, 0.062], [9.89, 8.946, 0.206], [7.722, 9.348, 9.486], [8.272, 6.929, 1.924], [0.864, 4.544, 4.976], [3.618, 7.219, 1.381], [2.202, 1.646, 0.461], [7.318, 1.76, 9.507], [9.589, 1.136, 7.954], [7.718, 5.411, 5.548], [8.166, 4.019, 9.199], [10.184, 9.647, 3.506], [3.092, 5.976, 4.229], [5.758, 9.967, 7.297], [4.956, 2.586, 10.743], [3.868, 10.164, 1.915], [9.613, 6.142, 7.27], [5.581, 5.373, 1.164], [3.4, 10.708, 9.775], [0.755, 9.118, 5.506], [1.725, 4.068, 7.388], [7.168, 3.256, 3.597], [0.518, 3.117, 2.57], [2.982, 8.985, 7.132]], "Ta": [[6.598, 2.954, 8.132], [5.77, 9.998, 2.028], [9.615, 9.217, 5.516], [9.717, 10.508, 1.735], [6.206, 8.696, 8.548], [0.953, 2.548, 4.362], [5.456, 2.778, 3.979], [2.759, 4.732, 5.659]], "Ti": [[1.317, 9.877, 3.754], [2.374, 6.536, 2.453], [7.878, 6.445, 3.799], [2.494, 10.579, 0.793], [5.007, 6.977, 0.211], [0.594, 2.58, 7.787], [9.146, 1.766, 6.199], [3.378, 1.849, 9.381], [6.393, 1.586, 0.486], [9.012, 2.704, 10.259]]}}, "structure_relaxed_by_dft": {"cubic_cell_side_angstrom": 10.757, "positions_angstrom": {"Hf": [[9.022, 3.315, 2.62], [9.573, 10.237, 9.036], [4.895, 10.043, 5.436], [8.11, 5.942, 8.502], [9.711, 4.935, 5.673], [2.527, 5.42, 8.704], [5.761, 5.956, 5.939], [1.075, 3.543, 0.522], [0.509, 7.282, 10.546]], "Nb": [[8.06, 7.945, 0.486], [2.493, 9.222, 8.864], [2.677, 7.85, 5.421], [4.228, 4.19, 0.777]], "O": [[4.438, 3.251, 2.471], [0.998, 5.329, 10.121], [9.528, 0.75, 10.744], [6.803, 6.979, 9.931], [3.07, 9.825, 4.744], [6.081, 1.129, 2.35], [2.755, 2.936, 4.883], [0.438, 1.649, 6.076], [9.814, 3.86, 0.741], [9.28, 6.804, 10.012], [8.8, 0.154, 5.381], [5.15, 1.196, 4.97], [1.885, 7.337, 8.949], [6.761, 7.31, 7.373], [7.348, 2.287, 6.583], [5.969, 9.515, 3.876], [1.996, 8.041, 3.536], [2.826, 3.628, 9.91], [9.64, 2.871, 4.639], [0.756, 9.871, 8.745], [0.09, 2.776, 9.571], [7.8, 2.699, 1.007], [0.951, 10.31, 1.811], [8.658, 7.769, 4.783], [9.272, 9.112, 7.346], [3.921, 5.443, 7.076], [0.778, 6.751, 1.648], [2.123, 1.556, 8.174], [9.784, 3.498, 7.058], [7.959, 9.666, 1.711], [4.571, 7.765, 5.639], [5.962, 10.643, 0.163], [9.336, 1.282, 2.602], [9.262, 5.142, 3.559], [6.078, 8.234, 1.157], [4.098, 5.655, 9.969], [1.553, 0.88, 3.793], [4.577, 8.28, 9.429], [6.115, 6.473, 3.973], [1.788, 6.533, 6.372], [4.927, 4.185, 5.168], [6.414, 4.811, 7.702], [4.821, 2.348, 8.199], [2.534, 4.715, 1.55], [1.978, 8.902, 0.064], [9.883, 8.941, 0.226], [7.72, 9.345, 9.498], [8.257, 6.889, 1.914], [0.879, 4.538, 4.969], [3.617, 7.207, 1.403], [2.18, 1.651, 0.445], [7.315, 1.744, 9.488], [9.592, 1.149, 7.952], [7.701, 5.389, 5.514], [8.151, 4.009, 9.184], [10.166, 9.619, 3.513], [3.087, 5.964, 4.239], [5.77, 9.976, 7.295], [4.949, 2.58, 10.736], [3.867, 10.155, 1.927], [9.581, 6.14, 7.251], [5.613, 5.359, 1.106], [3.431, 10.71, 9.782], [0.759, 9.082, 5.516], [1.743, 4.039, 7.379], [7.166, 3.275, 3.589], [0.535, 3.122, 2.558], [2.993, 9.033, 7.106]], "Ta": [[6.597, 2.958, 8.126], [5.774, 9.987, 2.057], [9.605, 9.196, 5.511], [9.715, 10.487, 1.749], [6.212, 8.692, 8.54], [0.939, 2.546, 4.353], [5.459, 2.758, 3.96], [2.776, 4.694, 5.658]], "Ti": [[1.327, 9.858, 3.748], [2.364, 6.514, 2.454], [7.856, 6.423, 3.795], [2.505, 10.577, 0.795], [5.005, 6.976, 0.21], [0.576, 2.56, 7.769], [9.127, 1.76, 6.18], [3.366, 1.854, 9.359], [6.391, 1.578, 0.486], [9.006, 2.68, 10.238]]}}, "run_times": ["melt and quench on the learned potential PET-MAD-S 1.6 (with VASP's single points, to correct its pressure), 6 runs (99 atoms): 5,917 to 11,341 s each on 4 vCPUs (AMD EPYC).", "r²SCAN+rVV10 relaxation in VASP, 6 runs (99 atoms): 304 to 10,693 s each on 16 vCPUs (AMD EPYC).", "r²SCAN response to a field in VASP, 4 runs (99 atoms): 1,748 to 4,800 s each on 16 vCPUs (AMD EPYC).", "r²SCAN response to a field in VASP (again, by damped steps, as the Born charges had missed their sum rule) (99 atoms): 1,864 s on 16 vCPUs (AMD EPYC).", "r²SCAN+rVV10 force constants in VASP, 4 runs (99 atoms): 412 to 811 s each on 16 vCPUs (AMD EPYC).", "r²SCAN+rVV10 elastic constants in VASP, 6 runs (99 atoms): 898 to 1,987 s each on 16 vCPUs (AMD EPYC, Intel Xeon).", "HSE06 levels in VASP, 4 runs (99 atoms): 227 to 367 s each on 16 vCPUs (AMD EPYC).", "r²SCAN optical spectrum in VASP, 4 runs (99 atoms): 661 to 1,165 s each on 16 vCPUs (AMD EPYC)."]}